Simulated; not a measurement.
{"formula": "Ba3YbRu2O9", "space_group": "P6_3/mmc", "property": "infrared spectrum", "method": {"name": "PBEsol+U (U = 3.5 eV on Ru and 5.4 eV on Yb), from the harmonic vibrations at Γ and the Born charges", "program": "dft", "known_error": "In our tests of r²SCAN on 200 measured infrared and Raman lines of 41 crystals, half of the frequencies were within 1.6% and nine in ten within 7%, soft ones worst, but no intensity was compared with a measurement; none of those tests was on a magnet or was in PBEsol+U."}, "notes": ["By symmetry, the optical modes are 5A1g + 6E1g + 8E2g, seen in Raman spectra alone; 6A2u + 8E1u, seen in infrared spectra alone; and A1u + 2A2g + 6B1g + 2B1u + B2g + 6B2u + 7E2u, seen in neither.", "Only a few kinds of bond are examined in naming a mode's motion, so it may also stretch others.", "The magnetic order has less symmetry than the atoms, and the modes are averaged over its domains, so any splitting that it causes is left out.", "The lines are at their harmonic, transverse frequencies. Stability away from Γ wasn't calculated. Intensities are areas, averaged over directions and for a mole of the formula as it's written. A relative one has the largest as 100, and is null where symmetry forbids the line. Brackets give the direction of the field that is absorbed. Only the main shares of the kinetic energy are given.", "HSE06, or a U, can also open a gap in a crystal that is really a metal, and an insulator's response then doesn't apply to it.", "The values leave out spin–orbit coupling.", "The remaining notes are on the crystal's structure and ground state.", "r²SCAN binds trivalent Yb too weakly, by about 0.6 eV for each Yb atom beyond its usual error, and divalent YbCl₂ by 0.4, in our tests against measurement. It also puts Yb's filled 4f levels too high, which narrows the gap of a compound of divalent Yb or closes it.", "r²SCAN can give a metal moments that are too large, or that the real one lacks, and can choose the wrong order."], "caution": "Some of these results are doubtful; see the notes after them.", "values": {"infrared_active_lines": 14, "strongest_line_cm-1": 604, "its_intensity_km_per_mol": 7031, "total_intensity_km_per_mol": 19326, "highest_polar_longitudinal_frequency_cm-1": 731, "lines": [{"frequency_cm-1": 26, "symmetry": "A2g", "relative_intensity": null, "raman_active": false, "kinetic_energy": "O 100%", "motion": "turns Ru₂O₉ groups"}, {"frequency_cm-1": 50, "symmetry": "E2u", "relative_intensity": null, "raman_active": false, "kinetic_energy": "Ba 34%, Yb 28%, O 23%"}, {"frequency_cm-1": 62, "symmetry": "E2g", "relative_intensity": null, "raman_active": true, "kinetic_energy": "Ba 80%"}, {"frequency_cm-1": 64, "symmetry": "B1g", "relative_intensity": null, "raman_active": false, "kinetic_energy": "Ba 99%"}, {"frequency_cm-1": 64, "symmetry": "E1g", "relative_intensity": null, "raman_active": true, "kinetic_energy": "O 65%, Ba 18%, Ru 17%", "motion": "turns Ru₂O₉ groups"}, {"frequency_cm-1": 68, "symmetry": "A2u (∥ c)", "relative_intensity": 4, "raman_active": false, "kinetic_energy": "Ba 74%"}, {"frequency_cm-1": 79, "symmetry": "A1g", "relative_intensity": null, "raman_active": true, "kinetic_energy": "Ba 99%"}, {"frequency_cm-1": 85, "symmetry": "B2u", "relative_intensity": null, "raman_active": false, "kinetic_energy": "Ba 98%"}, {"frequency_cm-1": 89, "symmetry": "E1u (⊥ c)", "relative_intensity": 1, "raman_active": false, "kinetic_energy": "Ba 88%"}, {"frequency_cm-1": 98, "symmetry": "E1g", "relative_intensity": null, "raman_active": true, "kinetic_energy": "Ba 81%, O 17%"}, {"frequency_cm-1": 99, "symmetry": "E2g", "relative_intensity": null, "raman_active": true, "kinetic_energy": "Ba 99%"}, {"frequency_cm-1": 100, "symmetry": "E2u", "relative_intensity": null, "raman_active": false, "kinetic_energy": "Ba 63%, O 22%"}, {"frequency_cm-1": 104, "symmetry": "B1g", "relative_intensity": null, "raman_active": false, "kinetic_energy": "Ba 100%"}, {"frequency_cm-1": 104, "symmetry": "A2u (∥ c)", "relative_intensity": 2, "raman_active": false, "kinetic_energy": "Ba 74%, Ru 16%"}, {"frequency_cm-1": 106, "symmetry": "E1u (⊥ c)", "relative_intensity": 11, "raman_active": false, "kinetic_energy": "Ba 64%, O 15%"}, {"frequency_cm-1": 109, "symmetry": "B1u", "relative_intensity": null, "raman_active": false, "kinetic_energy": "O 100%", "motion": "turns Ru₂O₉ groups"}, {"frequency_cm-1": 119, "symmetry": "E2g", "relative_intensity": null, "raman_active": true, "kinetic_energy": "O 65%, Ba 18%, Ru 17%"}, {"frequency_cm-1": 127, "symmetry": "B2g", "relative_intensity": null, "raman_active": false, "kinetic_energy": "O 100%", "motion": "bends Ru₂O₉ groups"}, {"frequency_cm-1": 142, "symmetry": "B2u", "relative_intensity": null, "raman_active": false, "kinetic_energy": "Yb 86%"}, {"frequency_cm-1": 149, "symmetry": "B1g", "relative_intensity": null, "raman_active": false, "kinetic_energy": "Ru 71%, O 28%", "motion": "shifts Ru₂O₉ groups"}, {"frequency_cm-1": 163, "symmetry": "E2g", "relative_intensity": null, "raman_active": true, "kinetic_energy": "O 67%, Ru 31%", "motion": "bends Ru₂O₉ groups"}, {"frequency_cm-1": 174, "symmetry": "E1u (⊥ c)", "relative_intensity": 12, "raman_active": false, "kinetic_energy": "O 45%, Yb 39%"}, {"frequency_cm-1": 175, "symmetry": "E2u", "relative_intensity": null, "raman_active": false, "kinetic_energy": "Yb 62%, O 33%"}, {"frequency_cm-1": 180, "symmetry": "A2u (∥ c)", "relative_intensity": 12, "raman_active": false, "kinetic_energy": "Yb 70%"}, {"frequency_cm-1": 180, "symmetry": "A1u", "relative_intensity": null, "raman_active": false, "kinetic_energy": "O 100%", "motion": "bends Ru₂O₉ groups"}, {"frequency_cm-1": 192, "symmetry": "E1u (⊥ c)", "relative_intensity": 7, "raman_active": false, "kinetic_energy": "O 73%, Yb 24%", "motion": "bends Ru₂O₉ groups"}, {"frequency_cm-1": 228, "symmetry": "A2g", "relative_intensity": null, "raman_active": false, "kinetic_energy": "O 100%", "motion": "bends Ru₂O₉ groups"}, {"frequency_cm-1": 240, "symmetry": "B1u", "relative_intensity": null, "raman_active": false, "kinetic_energy": "O 100%", "motion": "bends Ru₂O₉ groups"}, {"frequency_cm-1": 244, "symmetry": "E2u", "relative_intensity": null, "raman_active": false, "kinetic_energy": "O 91%", "motion": "bends Ru₂O₉ groups"}, {"frequency_cm-1": 252, "symmetry": "E1g", "relative_intensity": null, "raman_active": true, "kinetic_energy": "Ru 65%, O 35%", "motion": "bends Ru₂O₉ groups"}, {"frequency_cm-1": 272, "symmetry": "E1u (⊥ c)", "relative_intensity": 6, "raman_active": false, "kinetic_energy": "O 88%", "motion": "bends Ru₂O₉ groups"}, {"frequency_cm-1": 282, "symmetry": "E2u", "relative_intensity": null, "raman_active": false, "kinetic_energy": "Ru 60%, O 37%", "motion": "bends Ru₂O₉ groups"}, {"frequency_cm-1": 286, "symmetry": "A1g", "relative_intensity": null, "raman_active": true, "kinetic_energy": "O 51%, Ru 49%", "motion": "bends Ru₂O₉ groups"}, {"frequency_cm-1": 297, "symmetry": "B2u", "relative_intensity": null, "raman_active": false, "kinetic_energy": "O 44%, Ru 44%", "motion": "bends Ru₂O₉ groups"}, {"frequency_cm-1": 312, "symmetry": "E2g", "relative_intensity": null, "raman_active": true, "kinetic_energy": "O 88%", "motion": "bends Ru₂O₉ groups"}, {"frequency_cm-1": 315, "symmetry": "A2u (∥ c)", "relative_intensity": 13, "raman_active": false, "kinetic_energy": "O 72%, Ru 27%", "motion": "bends Ru₂O₉ groups"}, {"frequency_cm-1": 317, "symmetry": "E1g", "relative_intensity": null, "raman_active": true, "kinetic_energy": "O 88%", "motion": "bends Ru₂O₉ groups"}, {"frequency_cm-1": 338, "symmetry": "E2g", "relative_intensity": null, "raman_active": true, "kinetic_energy": "O 90%", "motion": "bends Ru₂O₉ groups"}, {"frequency_cm-1": 339, "symmetry": "E1u (⊥ c)", "relative_intensity": 5, "raman_active": false, "kinetic_energy": "O 84%, Ru 15%", "motion": "bends Ru₂O₉ groups"}, {"frequency_cm-1": 345, "symmetry": "B1g", "relative_intensity": null, "raman_active": false, "kinetic_energy": "O 90%", "motion": "bends Ru₂O₉ groups"}, {"frequency_cm-1": 384, "symmetry": "B2u", "relative_intensity": null, "raman_active": false, "kinetic_energy": "O 62%, Ru 38%", "motion": "bends Ru₂O₉ groups"}, {"frequency_cm-1": 394, "symmetry": "A1g", "relative_intensity": null, "raman_active": true, "kinetic_energy": "O 59%, Ru 40%", "motion": "bends Ru₂O₉ groups"}, {"frequency_cm-1": 397, "symmetry": "E2u", "relative_intensity": null, "raman_active": false, "kinetic_energy": "O 100%", "motion": "stretches Ru–O antisymmetrically"}, {"frequency_cm-1": 398, "symmetry": "E1g", "relative_intensity": null, "raman_active": true, "kinetic_energy": "O 100%", "motion": "stretches Ru–O antisymmetrically"}, {"frequency_cm-1": 449, "symmetry": "A2u (∥ c)", "relative_intensity": 4, "raman_active": false, "kinetic_energy": "O 85%", "motion": "stretches Ru–O"}, {"frequency_cm-1": 454, "symmetry": "B1g", "relative_intensity": null, "raman_active": false, "kinetic_energy": "O 85%, Ru 15%", "motion": "stretches Ru–O"}, {"frequency_cm-1": 524, "symmetry": "E1u (⊥ c)", "relative_intensity": 32, "raman_active": false, "kinetic_energy": "O 83%, Ru 17%", "motion": "stretches Ru–O"}, {"frequency_cm-1": 524, "symmetry": "E2g", "relative_intensity": null, "raman_active": true, "kinetic_energy": "O 84%, Ru 16%", "motion": "stretches Ru–O"}, {"frequency_cm-1": 593, "symmetry": "B2u", "relative_intensity": null, "raman_active": false, "kinetic_energy": "O 92%", "motion": "stretches Ru–O symmetrically"}, {"frequency_cm-1": 594, "symmetry": "A1g", "relative_intensity": null, "raman_active": true, "kinetic_energy": "O 94%", "motion": "stretches Ru–O symmetrically"}, {"frequency_cm-1": 594, "symmetry": "E2u", "relative_intensity": null, "raman_active": false, "kinetic_energy": "O 95%", "motion": "stretches Ru–O antisymmetrically"}, {"frequency_cm-1": 604, "symmetry": "A2u (∥ c)", "relative_intensity": 100, "raman_active": false, "kinetic_energy": "O 96%", "motion": "stretches Ru–O symmetrically"}, {"frequency_cm-1": 605, "symmetry": "E1g", "relative_intensity": null, "raman_active": true, "kinetic_energy": "O 95%", "motion": "stretches Ru–O antisymmetrically"}, {"frequency_cm-1": 618, "symmetry": "E1u (⊥ c)", "relative_intensity": 66, "raman_active": false, "kinetic_energy": "O 95%", "motion": "stretches Ru–O antisymmetrically"}, {"frequency_cm-1": 628, "symmetry": "E2g", "relative_intensity": null, "raman_active": true, "kinetic_energy": "O 95%", "motion": "stretches Ru–O antisymmetrically"}, {"frequency_cm-1": 740, "symmetry": "B2u", "relative_intensity": null, "raman_active": false, "kinetic_energy": "O 94%", "motion": "stretches Ru–O symmetrically"}, {"frequency_cm-1": 785, "symmetry": "B1g", "relative_intensity": null, "raman_active": false, "kinetic_energy": "O 95%", "motion": "stretches Ru–O symmetrically"}, {"frequency_cm-1": 791, "symmetry": "A1g", "relative_intensity": null, "raman_active": true, "kinetic_energy": "O 95%", "motion": "stretches Ru–O symmetrically"}]}, "structure": {"cell": {"a": 5.893, "c": 14.365}, "sites": [["Ba", "2b", 0, 0, 0.25], ["Ba", "4f", "1/3", "2/3", 0.0967], ["Yb", "2a", 0, 0, 0], ["Ru", "4f", "1/3", "2/3", 0.6604], ["O", "6h", 0.5116, 0.0232, 0.25], ["O", "12k", 0.1748, 0.3496, 0.5875]], "relaxed_in": "r²SCAN", "starting_structure": "a measured one from the Crystallography Open Database"}, "ground_state": {"method": "r²SCAN", "program": "dft", "energy_above_hull_meV_per_atom": 0, "magnetic_order": "ferrimagnetic", "kind_of_order_is_decided_in_this_method": false}, "notes_on_the_results": {"notes": ["In r²SCAN the gap is under 0.3 eV, so the crystal was relaxed again in PBEsol+U, with a U of 3.5 eV on Ru and 5.4 eV on Yb. These results are for that crystal, and the structure that is given is the one from which it began. The new cell is 2.1% smaller, and its gap on the k-mesh is 0.78 eV.", "The Born charges, as means over directions and each element's atoms, are 2.86 for Ba, 6.43 for Yb, 4.24 for Ru and −2.61 for O. A line's dipole needn't follow from the mean Born charges, since their principal values run from 0.96 to 3.41 for Ba, from 5.43 to 8.44 for Yb and from −5.89 to −1.00 for O.", "The lowest vibration at Γ, at 26 cm⁻¹, is too near zero to tell whether the crystal would distort.", "The crystal has no gap in r²SCAN, and a separate run found one of 1.37 eV in HSE06.", "The remaining notes are on the crystal's structure and ground state.", "The magnetic order is undecided, since the lowest states are too close to rank with confidence.", "With an open 4f shell on Yb, the crystal may really have a gap: in our tests r²SCAN left none in NaYbS₂, to which HSE06 gave 2.2 eV.", "The ground state leaves out spin–orbit coupling, which is strong on Ru, and can change or remove the moments, and with them the order and any gap.", "A further run with spin–orbit coupling ended with markedly other moments than the ground state's, which may or may not be the coupling's doing."]}, "run_times": {"this_property": ["PBEsol+U single point, 2 runs (30 atoms, 36 k-points, spin-polarised): 2.2 to 2.8 min each on 4 vCPUs (Intel Xeon).", "PBEsol+U single point, 2 runs (30 atoms, spin-polarised): 68 s (147 k-points) and 3.5 min (192 k-points) on 16 vCPUs.", "PBEsol+U search for the lowest filling of the orbitals (30 atoms, 9 k-points, spin-polarised, light settings): 5.4 min on 4 vCPUs (Intel Xeon).", "PBEsol+U relaxation (30 atoms, 50 k-points, spin-polarised, 12 steps): 6.3 min on 16 vCPUs (Intel Xeon).", "PBEsol+U single point with band energies, 2 runs (30 atoms, 147 k-points, spin-polarised): 79 s (bands at 27 k-points) and 2.1 min (bands at 48 k-points) on 16 vCPUs (AMD EPYC).", "PBEsol+U DFPT Γ-point phonons, permittivity and Born charges with their ground state (30 atoms, 81 k-points, 384-point k-mesh for the field's response in a reduced basis, spin-polarised): 2.5 h on 32 vCPUs (Intel Xeon).", "Together these used 85 vCPU-hours."]}}